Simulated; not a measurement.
{"formula": "CaSnO3", "space_group": "C2/c", "property": "elastic stiffness", "method": {"name": "r²SCAN, from the stresses under strains of about 1% with the atoms relaxed, at 0 K", "program": "dft", "known_error": "In our tests of r²SCAN on semiconductors and insulators without moments, the bulk modulus was typically 6% from the measured one (167 crystals), and the shear modulus 4%, mostly too high (57)."}, "notes": ["The constants are the independent ones, in Voigt's notation, with x along a and y in the plane of a and b.", "The first three moduli are a polycrystal's, as Hill's means of Reuss's and Voigt's bounds, and they give the sound speeds and the Debye temperature. The hydrostatic bulk modulus is a single crystal's, in the limit of zero pressure. The minimum conductivity is Cahill's estimate of what vibrations alone would carry in the same solid fully disordered, at high temperature, and isn't the crystal's.", "An elastically stable crystal can still have unstable vibrations.", "The values leave out spin–orbit coupling.", "The remaining notes are on the crystal's structure and ground state.", "The gap in r²SCAN is typically 20 to 30% too narrow, by our tests."], "structure": {"cell": {"a": 9.719, "b": 5.644, "c": 9.68, "beta": 109.43}, "sites": [["Ca", "8f", 0.1362, 0.2247, 0.6353], ["Sn", "4c", 0.25, 0.25, 0], ["Sn", "4e", 0, 0.2599, 0.25], ["O", "8f", 0.0708, 0.2406, 0.0707], ["O", "8f", 0.1523, 0.4841, 0.8368], ["O", "8f", 0.1596, 0.0164, 0.3521]], "relaxed_in": "r²SCAN", "starting_structure": "a calculated one from the Alexandria database"}, "values": {"bulk_modulus_GPa": 167, "shear_modulus_GPa": 78.8, "young_modulus_GPa": 204, "poisson_ratio": 0.3, "elastically_stable": true, "elastic_constants_GPa": {"C11": 271, "C12": 92.1, "C13": 145, "C22": 285, "C23": 108, "C33": 263, "C44": 78.9, "C55": 91.8, "C66": 72.1, "C15": 2.8, "C25": 13.4, "C35": 17.3, "C46": 3.5}, "density_g_per_cm3": 5.49, "hydrostatic_bulk_modulus_GPa": 166, "bulk_modulus_bounds_GPa": [166, 168], "shear_modulus_bounds_GPa": [77.4, 80.2], "universal_anisotropy_index": 0.19, "bulk_over_shear_modulus": 2.12, "young_moduli_along_x_y_z_GPa": [187, 235, 171], "linear_compressibilities_along_x_y_z_per_TPa": [1.95, 2.2, 1.87], "longitudinal_sound_speed_km_per_s": 7.04, "transverse_sound_speed_km_per_s": 3.79, "mean_sound_speed_km_per_s": 4.23, "debye_temperature_K": 543, "minimum_lattice_thermal_conductivity_W_per_m_K": 1.5}, "measured": ["Measured on CaSnO3 (Pnma): bulk modulus 167.2 GPa (powder, ultrasonic interferometry).", "Measured on CaSnO3 (Pnma): bulk modulus 162.6 GPa (single crystal, single-crystal X-ray diffraction under pressure).", "Measured on CaSnO3 (Pnma): bulk modulus 163 GPa.", "Measured on CaSnO3 (perovskite type, Pnma): density 5.572 g/cm³ (X-ray cell volume).", "Measured on CaSnO3 (orthorhombic, Pnma): longitudinal speed of sound 6.97 km/s (polycrystal).", "Measured on CaSnO3 (Pnma): shear modulus 89.3 GPa (powder, ultrasonic interferometry).", "Measured on CaSnO3 (Pnma): shear modulus 88 GPa (powder, ultrasonic interferometry).", "Measured on CaSnO3 (perovskite structure, Pnma): transverse speed of sound 3.87 km/s (polycrystal).", "Measured on CaSnO3 (orthorhombic, Pnma): transverse speed of sound 4.02 km/s (polycrystal)."], "ground_state": {"method": "r²SCAN", "program": "dft", "energy_above_hull_meV_per_atom": 30, "magnetic_order": "none"}, "notes_on_the_results": {"notes": ["The remaining notes are on the crystal's structure and ground state.", "The crystal lies 30 meV per atom above another structure of this formula, a measured one (COD 9015404) in space group Pnma."]}, "run_times": {"this_property": ["r²SCAN relaxation in a fixed cell for the elastic constants, 9 runs (20 atoms, 75 k-points): from 9 s (2 steps) to 19 s (5 steps) on 16 vCPUs (AMD EPYC), summing to 2.2 min."]}}